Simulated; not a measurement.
{"formula": "Sr2MgGe2O7", "space_group": "P-42_1m", "property": "point defect", "of": {"defect": "Li on Mg's site"}, "method": {"name": "r²SCAN supercell at one k-point, searched from several starting structures in PBEsol, corrected for its size, and set against HSE06's band edges", "program": "VASP 6.6.1, with our DFT code for the band edges and the permittivity, and pydefect 0.10.1 for the correction", "known_error": "Twenty-four acceptors' levels were 0.26 eV from measured ones on average, and mostly too deep; formation energies were 0.5 eV off for Schottky and Frenkel pairs, nearly all in halides, and a like calculation of neutral oxygen vacancies was 0.8 eV off."}, "notes": ["Charges from +3 to −1 were calculated, in a supercell of 48 atoms whose images lie 9.8 Å apart. There, at one mean-value k-point, away from Γ, VASP relaxed 16 defect structures with PBEsol, and then, with r²SCAN, the best at each charge that the defect held. A relaxation stops, often at its first step in the second functional, once it is predicted to gain under 4 meV more in the first or 8 meV in the second, and that gain is counted. One that runs out of steps may have up to 50 meV left. The size correction (after Kumagai and Oba) uses a static permittivity of 7.1 to 9.6 by axis.", "Each charge's spin was chosen at a k-point that splits degenerate levels, and in PBEsol unless another came close there, so a higher one may be the true one. Only the nearest neighbours are listed, so longer bonds may be left out.", "The remaining notes are on the crystal's structure and ground state.", "The gap in r²SCAN is typically 20 to 30% too narrow, by our tests."], "caution": "Some of these results are doubtful; see the notes after them.", "values": {"stable_charges": null, "transition_levels": null, "formation_energy_with_fermi_level_at_valence_band_top_eV": null, "formation_energy_with_fermi_level_in_mid_gap_eV": null}, "structure": {"cell": {"a": 8.175, "c": 5.318}, "sites": [["Sr", "4e", 0.1652, 0.6652, 0.4917], ["Mg", "2a", 0, 0, 0], ["Ge", "4e", 0.3572, 0.8572, 0.0505], ["O", "2c", 0, 0.5, 0.817], ["O", "4e", 0.3615, 0.8615, 0.7261], ["O", "8f", 0.0816, 0.1783, 0.7949]], "relaxed_in": "r²SCAN", "starting_structure": "a calculated one from the Materials Project"}, "ground_state": {"method": "r²SCAN", "program": "our DFT code", "energy_above_hull_meV_per_atom": 0, "magnetic_order": "none"}, "notes_on_the_results": {"notes": ["The band edges are HSE06's, by our DFT code, 5.5 eV apart. Aligned by the mean electrostatic potential, HSE06's valence-band top lies 0.80 eV below r²SCAN's, and its conduction-band bottom 0.30 eV above r²SCAN's, whose gap is 4.39 eV with the supercell's settings. Unless it is said below, a deep level stays put while those edges move, so its depth changes by that edge's shift.", "The defect's levels aren't settled, since at a charge of +3, +2 and +1 the whole cell rearranged. Started from the same rearrangement, the perfect supercell gains nothing that matters in PBEsol, so the rearrangement is the defect's own, and reaches too far for this cell.", "The study goes on without counting those runs of the defect, so none of the numbers below is settled. That leaves no calculated state at a charge of +3 and +2, though one there may be stable. It may lie far lower, so any formation energy below may be far too high, and any charge beyond those that were calculated is a guess. As the Fermi level rises through the gap, the defect's charge goes from +1 to 0, then −1. (+1/0) lies 0.90 eV above the valence-band top and 4.59 eV below the conduction-band bottom. (0/−1) lies 1.59 eV above the valence-band top and 3.90 eV below the conduction-band bottom. A missing state could only deepen the acceptor level.", "At a charge of −1, it has 4 O at 1.94 Å, where Mg had 4 O at 1.94 Å. At a charge of 0, with one unpaired electron and 90% of the atoms' spin on two O, it has 4 O at 1.85 to 1.93 Å, where Mg had 4 O at 1.94 Å. At a charge of +1, with two unpaired electrons and 89% of the atoms' spin on four O, it has 4 O at 1.82 to 1.85 Å, where Mg had 4 O at 1.94 Å.", "Formation energy, not settled: 0.93 eV with the Fermi level in mid-gap (1.19 eV at the valence-band top and −1.81 eV at the conduction-band bottom), under the conditions of growth that favour the defect most, with chemical potentials, counted from the elements at 0 K, of −2.90 eV for Li and −5.03 eV for Mg, in equilibrium with O₂ gas at 1000 K and 1 bar, solid SrGeO₃ from the Materials Project and solid Li₂SrGeO₄ (structure by analogy). Where the energy is below zero, the defect would form until it had moved the Fermi level.", "At a charge of 0 the defect can capture an electron from the conduction-band bottom, which frees 3.90 eV. Its luminescence isn't settled, since its levels aren't, so these numbers are only for information. The atoms then move, by 5.6 amu^½ Å in mass-weighted distance, and give 1.79 eV to phonons, so the emission peaks at 2.11 eV. Of that relaxation, 0.47 eV is the correction for the cell's size, mostly for the ions' polarisation beyond it. The motion and its forces are only those within the cell. By the forces that set off that motion, the phonons' mean energy is 54 meV, and so the Huang–Rhys factor is 33. That makes the band 0.73 eV wide at half its height in the cold, and 0.83 eV at 300 K. The two states' parabolas cross 0.62 eV up, which is the classical barrier to capture without light. Any error in HSE06's gap passes into these energies.", "At a charge of +3, +2 and +1 at least one starting structure didn't settle, or rearranged the whole cell, and is left out.", "These further numbers aren't settled. States at a charge of +3, +2 and +1 aren't counted, since the whole cell rearranged. If they are counted, then by r²SCAN's own states, at +3, +2, +1, 0 and −1, (+2/0) lies 0.91 eV above the valence-band top, the uncounted state at a charge of +3 misses being stable by 1.77 eV and the uncounted state at a charge of +1 misses being stable by 0.48 eV. A carrier in a wide orbital is counted from its band edge there, and moves with it from r²SCAN to HSE06. The energy of so spread a hole depends on the cell. At its one k-point, the perfect crystal's highest filled level lies 0.08 eV below the valence-band top."]}, "run_times": {"this_property": ["Our DFT code, r²SCAN single point (24 atoms, 24 k-points): 16 s on 4 vCPUs (AMD EPYC).", "Our DFT code, HSE06 single point with band energies (24 atoms, 16 k-points, bands at 2 k-points): 69 s on 16 vCPUs (AMD EPYC).", "Our DFT code, r²SCAN single point with band energies (24 atoms, 54 k-points, bands at 4 k-points): 33 s on 4 vCPUs (AMD EPYC).", "Our DFT code, r²SCAN DFPT Γ-point phonons, permittivity and Born charges with their ground state (24 atoms, 24 k-points, further k-points of its own for the field's response): 78 s on 16 vCPUs (AMD EPYC).", "pydefect, finite-size charge corrections, 20 runs: 2 to 4 s each on 4 vCPUs (AMD EPYC), summing to 53 s.", "Its runs, timed or not, include those on the perfect crystal, and any on an element, but not those behind its hull of competing phases."]}}